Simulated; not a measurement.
{"formula": "PrNiSb2", "space_group": "P4/nmm", "property": "electron–phonon coupling and superconductivity", "method": {"name": "An attempt at harmonic phonons and their coupling to the electrons by linear response in r²SCAN, without spin–orbit coupling", "program": "our DFT code", "known_error": "In our tests, several metals that have been made had an imaginary phonon in PBEsol, and of the 48 that didn't, three had one in r²SCAN."}, "notes": ["The remaining notes are on the crystal's structure and ground state.", "Pr is calculated as trivalent, with its 4f electrons held in the core, so their moment and levels are left out. Its PAW file is pslibrary's, regenerated with an added f projector that was set by agreement with VASP.", "The ground state's values with spin–orbit coupling are our DFT code's without it, plus the changes that VASP finds in r²SCAN, since our DFT code can't add it with our PAW files that hold 4f electrons in the core."], "values": {"electron_phonon_coupling_lambda": null, "superconducting_temperature_without_4f_moments_K": null}, "structure": {"origin_choice": 2, "cell": {"a": 4.397, "c": 9.921}, "sites": [["Pr", "2c", 0.25, 0.25, 0.2428], ["Ni", "2a", 0.75, 0.25, 0], ["Sb", "2b", 0.75, 0.25, 0.5], ["Sb", "2c", 0.25, 0.25, 0.8734]], "relaxed_in": "r²SCAN", "starting_structure": "a calculated one from the Materials Project"}, "ground_state": {"method": "r²SCAN", "program": "our DFT code", "energy_above_hull_meV_per_atom": 44, "magnetic_order_without_4f_moments": "none"}, "notes_on_the_results": {"notes": ["No value is given. In r²SCAN it has an imaginary harmonic phonon, of 3.4i meV at q = (0.25, 0.25, 0.5) in the reciprocal axes of the cell that is given. The crystal may distort, or be held by its atoms' own motion, or the functional may be wrong. A mode this small can also come from too few k-points. In that phonon, Ni has 65% of the atoms' mean square displacement and Sb 33%. That displacement is 79% in the plane of a and b and 21% along c. Of the mean square motion between Ni and its nearest neighbours (Sb), 4% is along the bonds and the rest across them."]}, "run_times": {"this_property": ["Our DFT code, r²SCAN single point, 2 runs (8 atoms): 6 s (64 k-points) and 15 s (486 k-points) on 4 vCPUs (AMD EPYC).", "Our DFT code, r²SCAN relaxation (8 atoms, 196 k-points, 2 steps): 15 s on 4 vCPUs (Intel Xeon).", "Our DFT code, r²SCAN relaxation (8 atoms, 486 k-points, 4 steps): 7 s on 16 vCPUs (AMD EPYC).", "Our DFT code, r²SCAN DFPT electron–phonon coupling with its ground state, Boltzmann resistivity and Eliashberg equations, stopped early after an imaginary phonon (8 atoms, 216 k-points, 8-point q-mesh): 3.2 min on 60 vCPUs (Intel Xeon).", "Together these used 3.3 vCPU-hours."]}}